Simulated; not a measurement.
{"formula": "KTbS2", "space_group": "R-3m", "property": "point defect", "of": {"defect": "interstitial Tb"}, "method": {"name": "r²SCAN+rVV10 supercell at one k-point, searched from several starting structures in PBEsol, corrected for its size, and set against HSE06's band edges, with the 4f electrons of Tb held in the core, as many as Tb³⁺ has", "program": "VASP 6.6.1, with our DFT code for the band edges and the permittivity, and pydefect 0.10.1 for the correction", "known_error": "This sort of defect wasn't checked systematically, but donors' levels deeper than 0.1 eV were 0.4 eV from measured ones on average, and anion vacancies' 0.6 eV; any level at which the 4f shell of Tb gains or loses an electron is missing, and so is any charge that needs one; formation energies were 0.5 eV off for Schottky and Frenkel pairs, nearly all in halides, and a like calculation of neutral oxygen vacancies was 0.8 eV off."}, "notes": ["Charges from +3 to −3 were calculated, in a supercell of 48 atoms whose images lie 11.1 Å apart. There, at one mean-value k-point, away from Γ, VASP relaxed 20 defect structures with PBEsol, and then, with r²SCAN+rVV10, the best at each charge that the defect held. A relaxation stops, often at its first step in the second functional, once it is predicted to gain under 4 meV more in the first or 8 meV in the second, and that gain is counted. One that runs out of steps may have up to 50 meV left. The size correction (after Kumagai and Oba) uses a static permittivity of 7.0 to 13.4 by axis.", "The remaining notes are on the crystal's structure and ground state.", "Tb is calculated as trivalent, with its 4f electrons held in the core, so their moment and levels are left out. Its PAW file is pslibrary's, regenerated with an added f projector that was set by agreement with VASP.", "The gap in r²SCAN+rVV10 is usually too narrow, but the 4f levels that are left out, above all Pr's and Tb's, can really lie inside a wide gap, and make the real one narrower still."], "caution": "Some of these results are doubtful; see the notes after them.", "values": {"host_band_gap_eV": 3.2, "stable_charges": [3, 2, 1, 0], "transition_levels": [{"charges": "+3/+2", "above_valence_band_eV": 2.12, "below_conduction_band_eV": 1.07}, {"charges": "+2/+1", "above_valence_band_eV": 2.51, "below_conduction_band_eV": 0.68}, {"charges": "+1/0", "above_valence_band_eV": 2.87, "below_conduction_band_eV": 0.33}], "formation_energy_with_fermi_level_at_valence_band_top_eV": {"+3": -3.42, "+2": -1.29, "+1": 1.22, "0": 4.09, "-1": 7.64}, "formation_energy_with_fermi_level_in_mid_gap_eV": 1.38, "growth_for_these_energies": {"favours_the_defect": "most", "chemical_potentials_from_elements_at_0_K_eV": {"Tb": -0.58}, "in_equilibrium_with": ["elemental K", "solid TbS from the Materials Project"]}, "opposite_growth": {"chemical_potentials_from_elements_at_0_K_eV": {"Tb": -6.33}, "in_equilibrium_with": ["solid K₂S₅ from the Materials Project", "solid K₂S₃ from the Materials Project"], "adds_to_formation_energy_eV": 5.75}, "unpaired_electrons_outside_4f_shells": {"+3": 0, "+2": 1, "+1": null, "0": 3}, "capture_of_a_carrier": {"charge_before": 2, "captures": "hole", "zero_phonon_line_eV": 2.12, "relaxation_energy_eV": 0.32, "mean_phonon_energy_meV": 33, "huang_rhys_factor": 9.7, "classical_barrier_to_nonradiative_capture_eV": 2.57, "emission_peak_if_radiative_eV": 1.81, "emission_width_at_300_K_eV": 0.32}}, "structure": {"cell": {"a": 4.037, "c": 21.801}, "sites": [["K", "3a", 0, 0, 0], ["Tb", "3b", 0, 0, 0.5], ["S", "6c", 0, 0, 0.2351]], "relaxed_in": "r²SCAN+rVV10", "starting_structure": "a measured one from the Crystallography Open Database"}, "ground_state": {"method": "r²SCAN+rVV10", "program": "our DFT code", "energy_above_hull_meV_per_atom": 0, "magnetic_order_without_4f_moments": "none"}, "notes_on_the_results": {"notes": ["Aligned by the mean electrostatic potential, HSE06's valence-band top lies 0.36 eV below r²SCAN+rVV10's, and its conduction-band bottom 0.22 eV above r²SCAN+rVV10's, whose gap is 2.62 eV with the supercell's settings. The 4f electrons of Tb are held in the core, so any band edge, level or trapping that they would bring is left out. Unless it is said below, a deep level stays put while those edges move, so its depth changes by that edge's shift.", "No negative state was found to be stable in the gap (though the crossing (0/−1) lies only 0.35 eV inside the conduction band).", "At a charge of +3, it has 4 S at 2.58 to 2.64 Å and 3 K at 3.09 Å. At a charge of +2, with one unpaired electron and 57% of the atoms' spin on two Tb, it has 4 S at 2.58 to 2.68 Å and 3 K at 3.08 Å. At a charge of +1, with two unpaired electrons and 52% of the atoms' spin on two Tb, it has 4 S at 2.61 to 2.71 Å, 3 K at 3.06 Å and 1 Tb at 3.14 Å. At a charge of 0, with three unpaired electrons and 46% of the atoms' spin on two Tb, it has 4 S at 2.62 to 2.74 Å, 3 K at 3.01 to 3.04 Å and 1 Tb at 3.11 Å.", "From its element at 0 K, whatever else that would form, it costs 0.58 eV less.", "At a charge of +2 the defect can capture a hole from the valence-band top, which frees 2.12 eV. The atoms then move, by 1.3 amu^½ Å in mass-weighted distance, and give 0.32 eV to phonons, so the emission peaks at 1.81 eV. Of that relaxation, 0.20 eV is the correction for the cell's size, mostly for the ions' polarisation beyond it. The motion and its forces are only those within the cell. By the forces that set off that motion, the phonons' mean energy is 33 meV, and so the Huang–Rhys factor is 9.7. That makes the band 0.24 eV wide at half its height in the cold, and 0.32 eV at 300 K. The two states' parabolas cross 2.6 eV up, which is the classical barrier to capture without light. Any error in HSE06's gap passes into these energies. Stiff modes rule the phonons' mean energy, so the Huang–Rhys factor is a lower bound. This isn't the light of a transition within Tb's own d or f shells, which wasn't calculated. In our tests in GaN, this method's emission peaks were 0.15 to 0.9 eV too low.", "The spin isn't settled, since with no unpaired electrons the charge of +1 lies only about 0.02 eV higher than with two.", "With the Fermi level at the valence-band top, the formation energy is 11.58 eV at a charge of −2 and 15.41 eV at −3. By these runs those charges are never stable, and in a larger cell the defect may not keep them.", "With the Fermi level less than 1.14 eV above the valence-band top its energy is below zero, so it would form until it had pushed the Fermi level back.", "At a charge of −1, where it isn't stable, the last carriers may be the band's own, which only so small a cell holds near the defect. The size correction reaches 2.1 eV, so the energy at a charge of +3 is less sure. Each charge's spin was chosen at a k-point that splits degenerate levels, and in PBEsol unless another came close there, so a higher one may be the true one. Only its likeliest places were calculated, so a lower one may have been missed. Only the nearest neighbours are listed, so longer bonds may be left out. HSE06 often makes so wide a gap too narrow, by a few tenths of an eV or, in the widest, by over 2 eV, so levels may lie further from one edge or both than is given, and one just inside the true gap may be missed. The edges' error also passes into the formation energies of charged states, and of those with a shallow or localised carrier."]}, "run_times": {"this_property": ["Our DFT code, r²SCAN single point, 2 runs (4 atoms): 6 s (108 k-points) and 8 s (400 k-points) on 4 vCPUs (AMD EPYC).", "Our DFT code, r²SCAN single point with band energies, 3 runs (4 atoms): from 5 s (108 k-points, bands at 8 k-points) to 7 s (196 k-points, bands at 4 k-points) on 4 vCPUs (AMD EPYC), summing to 19 s.", "Our DFT code, HSE06 single point (4 atoms, 108 k-points): 12 s on 16 vCPUs (AMD EPYC).", "Our DFT code, r²SCAN DFPT Γ-point phonons, permittivity and Born charges with their ground state (4 atoms, 108 k-points, 256-point k-mesh for the field's response in a reduced basis, 400-point k-mesh for the sum of the electric susceptibility): 2.7 min on 4 vCPUs (AMD EPYC).", "pydefect, finite-size charge corrections, 30 runs: 2 to 3 s each on 4 vCPUs (AMD EPYC), summing to 69 s.", "Its runs, timed or not, include those on the perfect crystal, and any on an element, but not those behind its hull of competing phases."]}}